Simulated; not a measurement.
{"formula": "Ba6Pd3Ag", "space_group": "P2_1/m", "property": "electric field gradients and quadrupole couplings", "method": {"name": "r²SCAN", "program": "our DFT code", "known_error": "In our tests on 74 crystals, 83 quadrupole couplings of various elements lay typically 10% from the measured ones, and within 25% four times in five, though small ones can be far off."}, "notes": ["The gradients are for atoms at rest. Vzz is the tensor's principal value of largest size. A coupling is the size of eQVzz/h, for the isotope's tabulated quadrupole moment Q (Stone, IAEA, INDC(NDS)-0833, 2021). A site's number counts its element's sites in the structure's order."], "caution": "Some of these results are doubtful; see the notes after them.", "structure": {"cell": {"a": 13.307, "b": 4.665, "c": 13.464, "beta": 109.44}, "sites": [["Ba", "2e", 0.0388, 0.25, 0.3945], ["Ba", "2e", 0.1076, 0.25, 0.9426], ["Ba", "2e", 0.3774, 0.25, 0.5391], ["Ba", "2e", 0.5734, 0.25, 0.9084], ["Ba", "2e", 0.7159, 0.25, 0.2438], ["Ba", "2e", 0.7777, 0.25, 0.7379], ["Pd", "2e", 0.0549, 0.25, 0.1649], ["Pd", "2e", 0.3425, 0.25, 0.9209], ["Pd", "2e", 0.8025, 0.25, 0.5023], ["Ag", "2e", 0.4456, 0.25, 0.3]], "relaxed_in": "r²SCAN", "starting_structure": "a calculated one from the Alexandria database"}, "values": {"sites": {"Ba1": {"Vzz_1e21_V_per_m2": -1.69, "asymmetry": 1.0, "isotope": "137Ba", "quadrupole_coupling_size_MHz": 9.63, "highest_NQR_line_MHz": 5.55}, "Ba2": {"Vzz_1e21_V_per_m2": 2.98, "asymmetry": 0.54, "Vzz_axis": "along b", "isotope": "137Ba", "quadrupole_coupling_size_MHz": 17.0, "highest_NQR_line_MHz": 8.91}, "Ba3": {"Vzz_1e21_V_per_m2": 6.65, "asymmetry": 0.24, "Vzz_axis": "towards a neighbouring Ag", "isotope": "137Ba", "quadrupole_coupling_size_MHz": 38.0, "highest_NQR_line_MHz": 19.2}, "Ba4": {"Vzz_1e21_V_per_m2": 6.12, "asymmetry": 0.49, "Vzz_axis": "towards a neighbouring Pd", "isotope": "137Ba", "quadrupole_coupling_size_MHz": 34.9, "highest_NQR_line_MHz": 18.1}, "Ba5": {"Vzz_1e21_V_per_m2": 7.13, "asymmetry": 0.4, "Vzz_axis": "along a", "isotope": "137Ba", "quadrupole_coupling_size_MHz": 40.7, "highest_NQR_line_MHz": 20.9}, "Ba6": {"Vzz_1e21_V_per_m2": 5.8, "asymmetry": 0.18, "Vzz_axis": "at 85° to its shortest bond (to Pd)", "isotope": "137Ba", "quadrupole_coupling_size_MHz": 33.1, "highest_NQR_line_MHz": 16.6}, "Pd1": {"Vzz_1e21_V_per_m2": -3.94, "asymmetry": 0.29, "isotope": "105Pd", "quadrupole_coupling_size_MHz": 62.9, "highest_NQR_line_MHz": 18.6}, "Pd2": {"Vzz_1e21_V_per_m2": -2.05, "asymmetry": 0.87, "isotope": "105Pd", "quadrupole_coupling_size_MHz": 32.7, "highest_NQR_line_MHz": 8.83}, "Pd3": {"Vzz_1e21_V_per_m2": -4.56, "asymmetry": 0.32, "isotope": "105Pd", "quadrupole_coupling_size_MHz": 72.8, "highest_NQR_line_MHz": 21.4}, "Ag": {"Vzz_1e21_V_per_m2": -2.46, "asymmetry": 0.0}}}, "ground_state": {"method": "r²SCAN", "program": "our DFT code", "energy_above_hull_meV_per_atom": 30, "magnetic_order": "none"}, "notes_on_the_results": {"notes": ["The gradient at Pd1, Pd2 and Pd3 is what is left of large parts that cancel. In our repeats of gradients over 0.3 × 10²¹ V/m² that passed our other checks, our DFT code's and VASP's sizes differed by over a quarter at 3 of 36 sites of Pd and 12 of 55 of Pt.", "At Pd1, Pd2, Pd3 and Ag, a coarser mesh of k-points may change the gradient by up to a quarter, or by 0.04 × 10²¹ V/m² where it is small.", "Where the asymmetry is near 1, Vzz's sign and axis say little."]}, "run_times": {"this_property": ["Our DFT code, r²SCAN single point with electric field gradients, 2 runs (20 atoms): 36 s (120 k-points) and 79 s (240 k-points) on 16 vCPUs."]}}